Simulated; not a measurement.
{"title": "On ScF₃(100) at its fivefold site, one Sc atom takes 2 NMe₂ in exchange for the surface's halide", "sort": "ligand exchange", "process": "A model of a step in thermal atomic layer etching. Materials and reagents are varied systematically, so this pair needn't be a known or workable etch.", "surface": "ScF₃(100) at its fivefold site. The reacting atom is one of the top Sc atoms, chosen for its low coordination. It starts with 5 F as neighbours, of which no F is terminal.", "notation": "Each energy is that of its equation's right side less the left, so it's negative where energy is released. What isn't in square brackets is a gas. NMe₂ is dimethylamide.", "series": [{"series": "On fluorides and fluorinated surfaces, a metal atom takes 2 NMe₂ in exchange for the surface's halide", "what_changes": "the surface", "here": "ScF₃(100) at its fivefold site"}, {"series": "On ScF₃(100) at its fivefold site, one Sc atom takes 2 of an anionic ligand in exchange for the surface's halide", "what_changes": "the ligand", "here": "NMe₂"}, {"series": "On ScF₃(100) at its fivefold site, one Sc atom takes one NMe₂ after another", "what_changes": "their number", "here": 2}], "method": {"slab": "The slab was cut from the crystal, at r²SCAN+rVV10's lattice, as a stoichiometric and nonpolar one whose ending the learned potential PET-MAD chose. Both its sides were relaxed in r²SCAN+rVV10 before its lowest atoms were held. For this record DFT relaxed all but the 35 held atoms of the slab's 120 (Sc₃₀F₉₀), in a periodic cell of 12.72 by 12.72 Å at 90° (1.62 nm²) that is 32.5 Å high.", "dft": "Plane-wave PAW DFT in our DFT code, with a cutoff of 570 eV (around which the plane waves fade out), the Γ point alone, Gaussian smearing of 0.02 eV and a dipole correction. Each gas is one molecule in a box, at the same cutoff. Structures were converged on r²SCAN+rVV10's own forces, to 0.03 eV/Å unless a doubt says otherwise, by our optimiser, in which a learned potential only chooses the next point. Each energy is then a single point with a search for lower electronic states, magnetic ones included. The values in HSE06-D3(BJ), rev-vdW-DF2, RPBE and ωB97M-V are such single points on r²SCAN+rVV10's structures, and not those methods' own minima or saddles. RPBE has no dispersion term, so can put a state that dispersion binds, as it does a large adsorbed molecule, far too high.", "search": "Each changed surface was searched with the potential PET-MAD-S 1.6, learned from r²SCAN without spin, with D3(BJ) added, in 192 to 528 relaxations from random starts, short hot dynamics, ligands placed anew and hops of anions. Only forms in which every ligand is whole and bonded to the reacting atom, and no other metal atom has moved by over 1.6 Å, were counted. Those counts include a deeper search, from new starts and with more moves of anions, for the surface with 2 NMe₂ on its Sc atom and 2 F fewer and the surface without its Sc atom and 3 F. The vacancy was also searched without the limit on moves. More starts were then made from these states' forms and their relatives' (with other ligands, or more or fewer, on this slab or a like one), and most were first relaxed and ranked with a second learned potential. Such a start led DFT to the given form of [the surface without its Sc atom and 3 F] and [the surface without its Sc atom and 3 F, with its other metal atoms free to change sites]. This record's counts and times leave out that ranking, and the starts that weren't kept. Molecules' shapes and spins were searched with the learned potential OrbMol-v2. DFT relaxed the lowest one or few of each, and its own lowest is given. A lower form may exist.", "crystal": "The bulk crystal is ScF₃ in the space group Pm-3m, relaxed in r²SCAN+rVV10, with a 5×5×5 mesh of k-points."}, "known_errors": ["This sort missed our check against the temperatures at which chlorosilanes and TiCl₄ begin to etch fluoride powders, which tests only an order. Over 17 cases, the energy of an atom's whole removal from one flat face in r²SCAN+rVV10 put 28 of 38 like pairs (74%) in the measured order, where the mark was 75% and chance gives 50%. Those cases rest on seven slabs, and no other ligand or sort of surface was tested.", "A search with twice the effort and another seed led DFT to a form of one of the changed surfaces over 0.1 eV lower in 11 of 46 repeated cases (by up to 1.33 eV). Those repeats were made without any deeper search. On halides, slabs with 1.5 to 2.1 times the atoms changed 12 cases' energies by 0.076 eV on average (2.1% of their mean size), and by at most 0.22. VASP, on the same structures and where it found the same total moments, changed 26 cases' energies by 0.035 eV on average (1.3% of their mean size), and by at most 0.18. A finer k-mesh changed 24 cases' energies by 0.007 eV on average (0.2% of their mean size), and by at most 0.08.", "With two or more ligands on the atom, one search alone can miss a far lower form. ", "Molecules and crystals passed our check of the changes between like cases, against measured or tabulated enthalpies, which include the vibrations that these energies lack. r²SCAN+rVV10's mean errors, with their shares of the enthalpies' mean size, were 0.17 eV (5%) for 19 sublimations of halides, 0.10 eV (9%) for 13 gaseous dimers and adducts, 0.31 eV (33%) for 9 gas reactions that each exchange two to four F for Cl (half of it from InF₃ alone) and 0.33 eV (35%) for 4 reactions that form gaseous acetylacetonates. In the first two groups its values mostly lie above the enthalpies. On r²SCAN+rVV10's structures the four shares were 4, 8, 50 and 52% in HSE06-D3(BJ); 11, 10, 39 and 46% in rev-vdW-DF2; 43, 42, 41 and 53% in RPBE; 4, 5, 35 and 24% in ωB97M-V.", "Energies are electronic ones, extrapolated to no smearing, with no zero-point, thermal or entropy terms and no spin–orbit coupling. They hold for this slab and coverage, and the slab's size wasn't varied for this case.", "These are differences between minima. No barrier was calculated, nor any decomposition of the ligands, and each gas is the one written molecule, though some would condense or form larger ones."], "doubts": ["Some of these results are doubtful; see the notes after them."], "values": [{"quantity": "energy to take up the last ligand from its acid", "definition": "[the surface with 1 NMe₂ on its Sc atom and 1 F fewer] + HNMe₂ → [the surface with 2 NMe₂ on its Sc atom and 2 F fewer] + HF", "eV": {"r²SCAN+rVV10": 1.53, "HSE06-D3(BJ)": 1.55, "rev-vdW-DF2": 1.6, "RPBE": 2.38, "ωB97M-V": 1.53}, "agreement": "The 4 methods with dispersion agree on the sign, and span 0.07 eV, or 5% of r²SCAN+rVV10's value. RPBE, without dispersion, has the same sign as r²SCAN+rVV10."}, {"quantity": "energy for the atom to leave with its ligands", "definition": "[the surface with 2 NMe₂ on its Sc atom and 2 F fewer] → [the surface without its Sc atom and 3 F] + ScF(NMe₂)₂", "eV": {"r²SCAN+rVV10": 5.01, "HSE06-D3(BJ)": 5.31, "rev-vdW-DF2": 4.53, "RPBE": 3.1, "ωB97M-V": 5.15}, "agreement": "The 4 methods with dispersion agree on the sign, and span 0.78 eV, or 16% of r²SCAN+rVV10's value. RPBE, without dispersion, has the same sign as r²SCAN+rVV10."}, {"quantity": "energy for the atom to leave as its plain halide", "definition": "[the starting surface] → [the surface without its Sc atom and 3 F] + ScF₃", "eV": {"r²SCAN+rVV10": 5.04, "HSE06-D3(BJ)": 5.53, "rev-vdW-DF2": 4.78, "RPBE": 4.57, "ωB97M-V": 5.09}, "agreement": "The 4 methods with dispersion agree on the sign, and span 0.75 eV, or 15% of r²SCAN+rVV10's value. RPBE, without dispersion, has the same sign as r²SCAN+rVV10."}, {"quantity": "energy of the whole removal from this site", "definition": "[the starting surface] + 2 HNMe₂ → [the surface without its Sc atom and 3 F] + ScF(NMe₂)₂ + 2 HF", "eV": {"r²SCAN+rVV10": 7.65, "HSE06-D3(BJ)": 8.02, "rev-vdW-DF2": 7.28, "RPBE": 7.23, "ωB97M-V": 7.73}, "agreement": "The 4 methods with dispersion agree on the sign, and span 0.74 eV, or 10% of r²SCAN+rVV10's value. RPBE, without dispersion, has the same sign as r²SCAN+rVV10."}, {"quantity": "energy of the vacancy's healing", "definition": "[the surface without its Sc atom and 3 F] → [the surface without its Sc atom and 3 F, with its other metal atoms free to change sites]", "eV": {"r²SCAN+rVV10": -0.47, "HSE06-D3(BJ)": -0.46, "rev-vdW-DF2": -0.44, "ωB97M-V": -0.5}}, {"quantity": "energy of the whole removal from the bulk crystal", "definition": "[one Sc atom's share of the bulk crystal] + 2 HNMe₂ → ScF(NMe₂)₂ + 2 HF", "eV": {"r²SCAN+rVV10": 6.37, "HSE06-D3(BJ)": 6.19, "rev-vdW-DF2": 5.77, "RPBE": 5.14, "ωB97M-V": 6.43}, "agreement": "The 4 methods with dispersion agree on the sign, and span 0.66 eV, or 10% of r²SCAN+rVV10's value. RPBE, without dispersion, has the same sign as r²SCAN+rVV10."}, {"quantity": "energy to take up the last ligand from another reagent", "definition": "[the surface with 1 NMe₂ on its Sc atom and 1 F fewer] + Ga(NMe₂)₃ → [the surface with 2 NMe₂ on its Sc atom and 2 F fewer] + GaF(NMe₂)₂", "eV": {"r²SCAN+rVV10": 0.79, "HSE06-D3(BJ)": 0.87, "rev-vdW-DF2": 0.9, "RPBE": 1.47, "ωB97M-V": 0.84}, "agreement": "The 4 methods with dispersion agree on the sign, and span 0.11 eV, or 14% of r²SCAN+rVV10's value. RPBE, without dispersion, has the same sign as r²SCAN+rVV10."}, {"quantity": "energy of the whole removal from this site by that reagent", "definition": "[the starting surface] + 2 Ga(NMe₂)₃ → [the surface without its Sc atom and 3 F] + ScF(NMe₂)₂ + 2 GaF(NMe₂)₂", "eV": {"r²SCAN+rVV10": 6.18, "HSE06-D3(BJ)": 6.65, "rev-vdW-DF2": 5.89, "RPBE": 5.41, "ωB97M-V": 6.34}, "agreement": "The 4 methods with dispersion agree on the sign, and span 0.76 eV, or 12% of r²SCAN+rVV10's value. RPBE, without dispersion, has the same sign as r²SCAN+rVV10."}], "notes": ["In the search for the surface with 1 NMe₂ on its Sc atom and 1 F fewer, the learned potential met a form 0.26 eV below its own lowest, in which a ligand was no longer bonded to the reacting atom, and which DFT didn't calculate. That form was passed over, so the state may be metastable.", "In the search for the surface with 2 NMe₂ on its Sc atom and 2 F fewer, the learned potential met a form 0.45 eV below its own lowest, in which a ligand was no longer bonded to the reacting atom, and which DFT didn't calculate. That form was passed over, so the state may be metastable.", "The energies of leaving and removal are to the vacancy at the atom's own site. Adding the energy of healing gives them once its neighbours have moved. The healed form includes a wider rearrangement of the slab."], "states": {"about": "All of these are r²SCAN+rVV10's, unless a key names another method. An atom's number is its place in the cell, and a bonded neighbour is any atom within about 1.3 times the sum of the covalent radii. A slab's gap and edges are those of the whole thin slab at its k-points, surface states and underside included, so they aren't the material's own. Where a molecule has no bound empty level, its LUMO is a state of its box. The dipole is the whole cell's, and is positive where its positive end is on top. Numbers differ from state to state. Positions are those of the reacting atom, its ligands and their bonded neighbours, or of the atoms around a vacancy, with the vacuum along +z.", "each": [{"state": "the starting surface", "formula": "Sc₃₀F₉₀", "bonded_neighbours_Å": {"Sc23": "F70 1.92, F97 1.98, F98 1.99, F99 1.99, F92 1.99"}, "bonds_that_tie_it_to_the_surface_Å": {"Sc23": [1.92, 1.98, 1.99, 1.99, 1.99]}, "bader_charges_e": {"Sc23": 2.27}, "gap_eV": {"r²SCAN+rVV10": 5.96, "HSE06-D3(BJ)": 7.66}, "band_edges_from_the_vacuum_eV": {"r²SCAN+rVV10": {"highest_filled": -10.08, "lowest_empty": -4.12}, "HSE06-D3(BJ)": {"highest_filled": -11.18, "lowest_empty": -3.52}}, "dipole_e_Å": 0.01, "positions_Å": "Sc23 8.91 1.27 15.91; F70 8.82 1.41 13.99; F92 10.78 0.63 16.08; F97 9.55 3.12 16.28; F98 7.06 1.87 16.30; F99 8.31 -0.61 16.11"}, {"state": "the surface with 1 NMe₂ on its Sc atom and 1 F fewer", "formula": "Sc₃₀C₂H₆NF₈₉", "other_starts_relaxed_by_dft_lie_higher_by_eV": [0.05, 0.76, 0.77], "bonded_neighbours_Å": {"Sc23": "F97 2.01, F98 2.01, F70 2.02, F92 2.08, F112 2.10, N120 2.32"}, "bonds_that_tie_it_to_the_surface_Å": {"Sc23": [2.01, 2.01, 2.02, 2.08, 2.1]}, "ligands'_bonds_to_metal_atoms_Å": ["NMe₂: N120–Sc23 2.32, N120–Sc30 2.23"], "rise_from_its_starting_place_Å": 0.01, "bader_charges_e": {"Sc23": 2.24, "N120": -1.26, "sum over the ligands": -0.58}, "gap_eV": {"r²SCAN+rVV10": 3.27, "HSE06-D3(BJ)": 4.6}, "dipole_e_Å": 0.6}, {"state": "the surface with 2 NMe₂ on its Sc atom and 2 F fewer", "formula": "Sc₃₀C₄H₁₂N₂F₈₈", "other_starts_relaxed_by_dft_lie_higher_by_eV": [0.07, 0.26, 0.36], "bonded_neighbours_Å": {"Sc23": "F97 2.02, F98 2.03, F70 2.05, F92 2.14, N119 2.28, N128 2.32"}, "bonds_that_tie_it_to_the_surface_Å": {"Sc23": [2.02, 2.03, 2.05, 2.14]}, "ligands'_bonds_to_metal_atoms_Å": ["NMe₂: N119–Sc23 2.28, N119–Sc26 2.26", "NMe₂: N128–Sc23 2.32, N128–Sc30 2.23"], "rise_from_its_starting_place_Å": 0.1, "bader_charges_e": {"Sc23": 2.19, "N119": -1.25, "N128": -1.25, "sum over the ligands": -1.2}, "gap_eV": {"r²SCAN+rVV10": 3.28, "HSE06-D3(BJ)": 4.61}, "band_edges_from_the_vacuum_eV": {"r²SCAN+rVV10": {"highest_filled": -6.53, "lowest_empty": -3.25}, "HSE06-D3(BJ)": {"highest_filled": -7.22, "lowest_empty": -2.61}}, "dipole_e_Å": 0.79, "positions_Å": "Sc23 9.19 1.15 16.00; Sc26 5.24 2.48 16.36; Sc30 12.48 0.06 16.06; F70 8.62 1.41 14.05; F92 10.92 0.52 14.92; F97 9.82 3.08 15.98; F98 8.44 -0.73 15.93; N119 7.28 1.80 17.05; C120 6.96 0.67 17.95; C121 7.73 2.90 17.94; H122 6.29 0.98 18.75; H123 7.86 0.26 18.44; H124 6.49 -0.15 17.40; H125 7.00 3.09 18.74; H126 7.88 3.82 17.38; H127 8.69 2.66 18.44; N128 10.87 0.60 17.51; C129 10.55 -0.54 18.38; C130 11.35 1.69 18.38; H131 10.09 -1.35 17.81; H132 9.85 -0.26 19.17; H133 11.45 -0.94 18.88; H134 11.51 2.61 17.82; H135 12.28 1.42 18.89; H136 10.62 1.92 19.17"}, {"state": "HNMe₂", "formula": "C₂H₇N", "bonded_neighbours_Å": {"H1": "N2 1.01"}, "bader_charges_e": {"H1": 0.34, "N2": -1.03}}, {"state": "HF", "formula": "HF", "bonded_neighbours_Å": {"H1": "F2 0.92"}, "bader_charges_e": {"H1": 0.72, "F2": -0.72}}, {"state": "the surface without its Sc atom and 3 F", "formula": "Sc₂₉F₈₇", "other_starts_relaxed_by_dft_lie_higher_by_eV": [0.4, 0.5, 0.62, 0.79], "bonded_neighbours_Å": {"Sc13": "F39 1.91, F69 2.00, F68 2.00, F70 2.00, F61 2.01", "Sc25": "F100 1.99, F109 2.03, F77 2.04, F90 2.04, F99 2.08, F101 2.21", "Sc23": "F97 2.00, F108 2.01, F95 2.02, F71 2.03, F92 2.11, F96 2.16", "Sc24": "F74 1.98, F98 2.00, F94 2.00, F108 2.13, F97 2.13, F99 2.14", "Sc28": "F86 2.00, F105 2.01, F106 2.03, F89 2.04, F109 2.11, F100 2.14", "F95": "Sc23 2.02, Sc22 2.11", "F90": "Sc25 2.04, Sc29 2.09"}, "gap_eV": {"r²SCAN+rVV10": 5.6, "HSE06-D3(BJ)": 7.32}, "dipole_e_Å": 0.18, "positions_Å": "Sc13 8.92 1.25 11.89; Sc23 7.74 -3.77 15.88; Sc24 6.18 -6.68 15.83; Sc25 3.96 2.60 15.89; Sc28 1.01 4.07 15.81; F90 2.55 1.25 15.30; F95 9.05 -5.18 15.27"}, {"state": "ScF(NMe₂)₂", "formula": "ScC₄H₁₂N₂F", "bonded_neighbours_Å": {"Sc1": "F2 1.87, N12 1.99, N3 1.99"}, "bader_charges_e": {"Sc1": 1.98, "F2": -0.75, "N3": -1.27, "N12": -1.27}, "homo_lumo_gap_eV": {"r²SCAN+rVV10": 3.08, "HSE06-D3(BJ)": 3.87}, "positions_Å": "Sc1 10.21 9.59 7.61; F2 11.44 10.04 6.27; N3 10.68 8.14 8.89; C4 9.93 7.61 10.01; C5 11.96 7.47 8.75; H6 8.97 8.12 10.12; H7 10.48 7.72 10.96; H8 9.72 6.53 9.89; H9 12.52 7.88 7.90; H10 11.83 6.39 8.57; H11 12.58 7.58 9.64; N12 8.48 10.58 7.67; C13 8.24 11.63 6.70; C14 7.36 10.44 8.57; H15 9.09 11.73 6.02; H16 8.08 12.61 7.18; H17 7.35 11.42 6.08; H18 7.54 9.65 9.31; H19 6.43 10.18 8.03; H20 7.16 11.37 9.13"}, {"state": "ScF₃", "formula": "ScF₃", "bonded_neighbours_Å": {"Sc1": "F3 1.84, F4 1.84, F2 1.84"}, "bader_charges_e": {"Sc1": 2.16, "F4": -0.72}}, {"state": "the surface without its Sc atom and 3 F, with its other metal atoms free to change sites", "formula": "Sc₂₉F₈₇", "other_starts_relaxed_by_dft_lie_higher_by_eV": [0.77, 0.79, 0.99, 1.0, 1.0, 1.1, 1.26], "bonded_neighbours_Å": {"Sc29": "F69 1.92, F96 1.96, F97 2.02, F91 2.02, F95 2.12", "F95": "Sc22 2.11, Sc29 2.12", "F69": "Sc29 1.92, Sc13 2.10", "F97": "Sc29 2.02, Sc23 2.17", "F96": "Sc29 1.96, Sc25 2.12", "F91": "Sc29 2.02, Sc26 2.12", "Sc26": "F81 1.95, F103 2.03, F104 2.04, F98 2.08, F109 2.09, F91 2.12", "Sc21": "F63 1.96, F105 2.04, F93 2.07, F107 2.10, F108 2.10, F92 2.10"}, "gap_eV": {"r²SCAN+rVV10": 5.53, "HSE06-D3(BJ)": 7.13}, "dipole_e_Å": 1.14}, {"state": "Ga(NMe₂)₃", "formula": "GaC₆H₁₈N₃", "bonded_neighbours_Å": {"Ga1": "N11 1.81, N20 1.81, N2 1.81"}, "bader_charges_e": {"Ga1": 1.65, "N20": -1.27}}, {"state": "GaF(NMe₂)₂", "formula": "GaC₄H₁₂N₂F", "bonded_neighbours_Å": {"Ga1": "F2 1.76, N3 1.79, N12 1.79"}, "bader_charges_e": {"Ga1": 1.75, "F2": -0.75, "N12": -1.28}}]}, "notes_on_the_results": {"doubts": ["In the surface without its Sc atom and 3 F, 3 atoms that lay over 6 Å from the site have moved by over 0.9 Å, so its energy includes a wider rearrangement, and may depend on the cell.", "Against the bulk crystal the vacancy costs 1.28 eV in r²SCAN+rVV10 but 1.83 in HSE06-D3(BJ), so its form may be peculiar to the former."]}, "run_times": ["r²SCAN+rVV10 relaxation in our DFT code, with the learned potential PET-MAD choosing the steps, 23 runs (116 to 136 atoms): 44 to 402 s each on 16 vCPUs (AMD EPYC, AMD EPYC 9755, Intel Xeon).", "r²SCAN+rVV10 single point in our DFT code, with a search for lower electronic states, 23 runs (116 to 136 atoms): 87 to 494 s each on 16 vCPUs (AMD EPYC, AMD EPYC 9755, Intel Xeon, Intel Xeon Platinum 8488C).", "search for low forms with the learned potential PET-MAD and D3(BJ), 5 runs (116 to 136 atoms): 1,300 to 4,453 s each on 16 vCPUs (AMD EPYC, Intel Xeon).", "search for low forms with the learned potential PET-MAD and D3(BJ), 3 runs (116 to 120 atoms): 1,536 to 3,007 s each on 32 vCPUs (AMD EPYC).", "rev-vdW-DF2 single point in our DFT code, with a search for lower electronic states, 5 runs (116 to 136 atoms): 55 to 255 s each on 16 vCPUs (AMD EPYC, AMD EPYC 9755, Intel Xeon).", "RPBE single point in our DFT code, with a search for lower electronic states, 5 runs (116 to 136 atoms): 38 to 183 s each on 16 vCPUs (AMD EPYC, AMD EPYC 9755, Intel Xeon).", "HSE06-D3(BJ) single point in our DFT code, with a search for lower electronic states, 5 runs (116 to 136 atoms): 18 to 26 s each on one H100.", "ωB97M-V single point in our DFT code, with a search for lower electronic states (120 atoms): 54 s on one H200.", "ωB97M-V single point in our DFT code, with a search for lower electronic states, 4 runs (116 to 136 atoms): 52 to 60 s each on one H100.", "search for a molecule's low forms with the learned potential OrbMol-v2, 6 runs (2 to 28 atoms): 13 to 105 s each on 8 vCPUs (AMD EPYC, Intel Xeon).", "r²SCAN+rVV10 relaxation of a molecule in our DFT code, with the learned potential OrbMol-v2 choosing the steps, 6 runs (2 to 28 atoms): 12 to 59 s each on 16 vCPUs (AMD EPYC, Intel Xeon).", "r²SCAN+rVV10 single point of a molecule in our DFT code, with a search for lower electronic states, 3 runs (2 to 10 atoms): 32 to 39 s each on 8 vCPUs (AMD EPYC).", "rev-vdW-DF2 single point of a molecule in our DFT code, with a search for lower electronic states, 3 runs (2 to 10 atoms): 18 to 26 s each on 8 vCPUs (AMD EPYC).", "RPBE single point of a molecule in our DFT code, with a search for lower electronic states, 3 runs (2 to 10 atoms): 9 to 13 s each on 8 vCPUs (AMD EPYC).", "HSE06-D3(BJ) single point of a molecule in our DFT code, with a search for lower electronic states, 3 runs (2 to 10 atoms): 19 to 29 s each on 8 vCPUs (AMD EPYC).", "ωB97M-V single point of a molecule in our DFT code, with a search for lower electronic states, 3 runs (2 to 10 atoms): 60 to 83 s each on 8 vCPUs (AMD EPYC).", "r²SCAN+rVV10 single point of a molecule in our DFT code, with a search for lower electronic states, 3 runs (20 to 28 atoms): 36 to 120 s each on 16 vCPUs (AMD EPYC, Intel Xeon).", "rev-vdW-DF2 single point of a molecule in our DFT code, with a search for lower electronic states, 3 runs (20 to 28 atoms): 24 to 40 s each on 16 vCPUs (AMD EPYC, Intel Xeon 6975P-C).", "RPBE single point of a molecule in our DFT code, with a search for lower electronic states, 3 runs (20 to 28 atoms): 15 to 33 s each on 16 vCPUs (AMD EPYC).", "HSE06-D3(BJ) single point of a molecule in our DFT code, with a search for lower electronic states (20 atoms): 11 s on one H100.", "ωB97M-V single point of a molecule in our DFT code, with a search for lower electronic states (20 atoms): 22 s on one H100.", "HSE06-D3(BJ) single point of a molecule in our DFT code, with a search for lower electronic states, 2 runs (20 to 28 atoms): 13 to 15 s each on one H200.", "ωB97M-V single point of a molecule in our DFT code, with a search for lower electronic states, 2 runs (20 to 28 atoms): 17 to 29 s each on one H200.", "r²SCAN+rVV10 single point of the bulk crystal in our DFT code, with a search for lower electronic states (4 atoms): 5 s on 16 vCPUs (AMD EPYC).", "rev-vdW-DF2 single point of the bulk crystal in our DFT code, with a search for lower electronic states (4 atoms): 4 s on 16 vCPUs (AMD EPYC).", "RPBE single point of the bulk crystal in our DFT code, with a search for lower electronic states (4 atoms): 5 s on 16 vCPUs (AMD EPYC).", "HSE06-D3(BJ) single point of the bulk crystal in our DFT code, with a search for lower electronic states (4 atoms): 13 s on one H200.", "ωB97M-V single point of the bulk crystal in our DFT code, with a search for lower electronic states (4 atoms): 16 s on one H200."]}